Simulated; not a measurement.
{"formula": "Li(NH3)B3H8", "space_group": "Cc", "property": "second-order optical susceptibility", "method": {"name": "r²SCAN perturbation theory to third order, for the electrons at low frequency with the ions held, on the structure from r²SCAN+rVV10", "program": "The DFT code, with our own scripts for the figures over directions", "known_error": "In our tests on 17 crystals with gaps over 1.5 eV in r²SCAN, a main entry was typically 15% from the one measured with infrared light and at worst 3 times it, in NaNO₂, and small entries were far rougher."}, "notes": ["The response has local fields but no excitons, and keeps r²SCAN's own gap, which is about 6.7 eV on its k-mesh, though a mesh can miss the band edges.", "d is half of χ⁽²⁾, in Voigt's notation with x along a, y along b and z normal to both. Symmetry, and Kleinman's at low frequency, gives the entries that aren't listed, and all change sign in the inverted crystal.", "A powder's d is Kurtz and Perry's root mean square over orientations, which ignores phase matching. The largest d is a size, without its sign.", "Miller's ratio is the powder's d over the cube of the mean linear susceptibility.", "The groups that contain hydrogen are held in one orientation here. In a real crystal such groups often turn or are disordered, which can average their share of the effect away.", "The remaining notes are on the crystal's structure and ground state.", "The gap in r²SCAN+rVV10 is typically 20 to 30% too narrow, by our tests."], "caution": "Some of these results are doubtful; see the notes after them.", "values": {"powder_d_pm_per_V": 0.2, "largest_d_with_pump_and_harmonic_polarised_alike_pm_per_V": 0.37, "light_polarised_for_that_d": "at θ = 53° from z and φ = 180° from x", "d_pm_per_V": {"d31": 0.22, "d32": 0.11, "d11": -0.1, "d33": 0.1, "d12": -0.07, "d13": -0.04}, "refractive_indices_for_light_polarised": {"at θ = 35° from z and φ = 180° from x": 1.534, "along b": 1.535, "at θ = 55° from z and φ = 0° from x": 1.552}, "miller_ratio_pm_per_V": 0.079}, "structure": {"cell": {"a": 8.288, "b": 8.709, "c": 7.927, "beta": 109.76}, "sites": [["Li", "4a", 0, 0.1104, 0], ["B", "4a", 0.0521, 0.2383, 0.6235], ["B", "4a", 0.1317, 0.0704, 0.7589], ["B", "4a", 0.4072, 0.4011, 0.1602], ["N", "4a", 0.477, 0.1698, 0.5581], ["H", "4a", 0.065, 0.2408, 0.4767], ["H", "4a", 0.067, 0.3591, 0.6999], ["H", "4a", -0.0022, 0.3496, 0.1901], ["H", "4a", 0.1864, 0.0414, 0.2055], ["H", "4a", 0.1858, 0.0771, 0.9204], ["H", "4a", 0.2177, 0.1772, 0.7226], ["H", "4a", 0.332, 0.5063, 0.5473], ["H", "4a", 0.3339, 0.382, 0.2667], ["H", "4a", 0.3604, 0.1234, 0.4909], ["H", "4a", 0.3703, 0.2771, 0.0727], ["H", "4a", 0.5637, 0.1026, 0.528]], "relaxed_in": "r²SCAN+rVV10", "starting_structure": "a measured one from the Crystallography Open Database"}, "ground_state": {"method": "r²SCAN+rVV10", "program": "dft", "energy_above_hull_meV_per_atom": 78, "magnetic_order": "none"}, "notes_on_the_results": {"notes": ["A polar vibration, at 51 cm⁻¹, is too near zero to tell whether the crystal would distort.", "The remaining notes are on the crystal's structure and ground state.", "Its volume ends 11% smaller than in the measured structure from which it began. The calculation leaves out thermal and zero-point expansion."]}, "run_times": {"this_property": ["r²SCAN DFPT Raman tensors and χ⁽²⁾ with their ground state (32 atoms, 18 k-points, 48-point k-mesh for the density and further k-points of its own for the field's response): 30 s on 16 vCPUs (AMD EPYC)."]}}